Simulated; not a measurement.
{"formula": "RbK2BiBr6", "space_group": "R3", "property": "Bader charges", "method": {"name": "r²SCAN+rVV10, with Bader's analysis of the density", "program": "our DFT code", "known_error": "In our tests on over 100 crystals, our DFT code's and VASP's mean charges of an element differed by 0.01 e in the median, and by about 0.3 e at most, in perchlorates, where our DFT code's match a calculation with all the electrons."}, "notes": ["A Bader charge is not an oxidation state: in a salt it's usually smaller, and in an alloy it also counts how the atoms share the space.", "Our own script averages the atoms' charges, and gives any maximum of the density on a bond between two like atoms of a non-metal or metalloid to those atoms.", "The values leave out spin–orbit coupling.", "The remaining notes are on the crystal's structure and ground state.", "Without spin–orbit coupling, the gap in r²SCAN+rVV10 of a compound of Pb, Bi or Po can be far wider than the real one, as it is in PbTe and Bi₂Te₃.", "With spin–orbit coupling a gap in r²SCAN+rVV10 is usually too narrow, so it needn't be nearer the real one than the gap without."], "values": {"mean_charges_e": {"Rb": 0.85, "K": 0.85, "Bi": 1.55, "Br": -0.68}, "mean_basin_volumes_Å3": {"Rb": 28.8, "K": 22.3, "Bi": 22.2, "Br": 44.8}}, "structure": {"cell": {"a": 8.125, "c": 20.581}, "sites": [["Rb", "3a", 0, 0, 0], ["K", "3a", 0, 0, 0.2054], ["K", "3a", 0, 0, 0.7219], ["Bi", "3a", 0, 0, 0.5142], ["Br", "9b", 0.052, 0.3478, 0.1065], ["Br", "9b", 0.0616, 0.6725, 0.2676]], "relaxed_in": "r²SCAN+rVV10", "starting_structure": "a calculated one from the Alexandria database"}, "ground_state": {"method": "r²SCAN+rVV10", "program": "our DFT code", "energy_above_hull_meV_per_atom": 45, "magnetic_order": "none"}, "notes_on_the_results": {"notes": ["The basins leave out 7% of the cell, where the density is under 0.001 electrons per bohr³."]}, "run_times": {"this_property": ["Our DFT code, r²SCAN+rVV10 single point with Bader charges (10 atoms, 100 k-points): 24 s on 4 vCPUs (AMD EPYC)."]}}